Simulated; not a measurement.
{"formula": "LaAuO2", "space_group": "R-3m", "property": "refractive index and optical absorption", "method": {"name": "r²SCAN by independent particles, moved to HSE06's gap, without excitons, local fields, phonons or spin–orbit coupling", "program": "dft", "known_error": "In our tests on 54 crystals with direct gaps over 1.2 eV, it missed the refractive index measured below the gap by 3% on average, while Abbe numbers were about a quarter too high, and absorption near the edge was often only half the measured."}, "notes": ["If p, d or f levels of Au form a band edge, spin–orbit coupling mixes them, which can brighten a weak or forbidden transition, though not one that parity forbids, and can shrink the spread between polarisations. r²SCAN misplaces the f levels of La, so the transitions from or to them are unreliable.", "The onsets share the error of HSE06's gap. In our tests on 150 semiconductors to which it gave 1 to 4 eV, HSE06 missed the measured gap by 0.3 eV on average, and was up to about 1 eV too narrow in ionic ones.", "Coordinates of k are in the reciprocal axes of the conventional cell.", "The remaining notes are on the crystal's structure and ground state.", "In our tests on compounds of Rh, Ir, Pd, Pt or Au with oxygen or a halogen, the gap in r²SCAN was typically 30 to 50% narrower than HSE06's, which may itself be too wide.", "With spin–orbit coupling a gap in r²SCAN is usually too narrow, so it needn't be nearer the real one than the gap without."], "caution": "Some of these results are doubtful; see the notes after them.", "values": {"refractive_index_at_long_wavelengths": 2.14, "electronic_permittivity": 4.6, "refractive_index_at_589_nm": 2.23, "refractive_index_at_589_nm_by_polarisation": {"across c": 2.25, "along c": 2.18}, "birefringence_at_long_wavelengths": 0.05, "birefringence_at_589_nm": 0.076, "abbe_number": 19, "onset_of_direct_absorption_at_1_per_μm_eV": 3.91, "onset_above_band_gap_eV": 0.19, "onset_of_direct_absorption_at_10_per_μm_eV": 4.25, "direct_absorption_at_589_nm_per_μm": 0, "efficiency_of_an_ideal_solar_cell_0.5_μm_thick_by_direct_absorption_percent": 0.1}, "structure": {"cell": {"a": 3.882, "c": 17.834}, "sites": [["La", "3a", 0, 0, 0], ["Au", "3b", 0, 0, 0.5], ["O", "6c", 0, 0, 0.3878]], "relaxed_in": "r²SCAN", "starting_structure": "a calculated one from the Alexandria database"}, "ground_state": {"method": "r²SCAN", "program": "dft", "energy_above_hull_meV_per_atom": 62, "magnetic_order": "none"}, "notes_on_the_results": {"notes": ["Every transition is moved up by 0.88 eV, which makes the least direct gap 3.82 eV, as in HSE06. The band gap in HSE06 is 3.72 eV, and without phonons nothing is absorbed between the two.", "The transition across r²SCAN's least direct gap, at the zone-boundary point k = (0.5, 0, 0.5), is weak: its Kane energy 2|p|²/m is 0.08 eV, as a mean over polarisations (0.13 across c and 0.00 along c). The first transition at that point whose mean Kane energy is 1 eV or more lies 0.40 eV higher.", "Some polarisation reaches 1 per μm at 3.87 eV, and at 4.11 eV all of them do, a spread of 0.24 eV. By axis, it is first reached at 4.11 eV across c and 3.87 eV along c.", "Up to 11 eV, the mean ε₂, smoothed by 0.1 eV, has peaks of 6.9 at 5.0 eV, 4.3 at 7.5 eV, 4.5 at 8.5 eV and 5.3 at 9.5 eV.", "Spin–orbit coupling, which is left out, narrows the least direct gap by 0.37 eV, and may move the onsets by as much."]}, "run_times": {"this_property": ["HSE06 single point with band energies (4 atoms, 108 k-points, bands at 2 k-points): 10 s on 16 vCPUs (AMD EPYC).", "r²SCAN single point with independent-particle optics (4 atoms, 196 k-points, 49 bands, k·p interpolation between the k-points): 25 s on 4 vCPUs (AMD EPYC).", "r²SCAN single point with independent-particle optics (4 atoms, 196 k-points, 1 k-point for the optics, 20 empty bands): 7 s on 4 vCPUs (AMD EPYC).", "Together these used 4.8 vCPU-minutes."]}}